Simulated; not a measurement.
{"formula": "Ba3Sr2CaS6", "space_group": "C2/m", "property": "infrared spectrum", "method": {"name": "r²SCAN+rVV10, from the harmonic vibrations at Γ and the Born charges, with the response to a field in r²SCAN", "program": "dft", "known_error": "In our tests of r²SCAN on 200 measured infrared and Raman lines of 41 crystals, half of the frequencies were within 1.6% and nine in ten within 7%, soft ones worst, but no intensity was compared with a measurement."}, "notes": ["By symmetry, the optical modes are 7Ag + 8Bg, seen in Raman spectra alone; and 7Au + 11Bu, seen in infrared spectra alone.", "Only a few kinds of bond are examined in naming a mode's motion, so it may also stretch others.", "The lines are at their harmonic, transverse frequencies. Stability away from Γ wasn't calculated. Intensities are areas, averaged over directions and for a mole of the formula as it's written. A relative one has the largest as 100, and is null where symmetry forbids the line. Brackets give the direction of the field that is absorbed. Only the main shares of the kinetic energy are given.", "The remaining notes are on the crystal's structure and ground state.", "The gap in r²SCAN+rVV10 is typically 20 to 30% too narrow, by our tests."], "caution": "Some of these results are doubtful; see the notes after them.", "values": {"infrared_active_lines": 18, "strongest_line_cm-1": 175, "its_intensity_km_per_mol": 887, "total_intensity_km_per_mol": 4555, "highest_polar_longitudinal_frequency_cm-1": 287, "lines": [{"frequency_cm-1": 80, "symmetry": "Bg", "relative_intensity": null, "raman_active": true, "kinetic_energy": "Ba 93%"}, {"frequency_cm-1": 80, "symmetry": "Bu (⊥ b)", "relative_intensity": 0, "raman_active": false, "kinetic_energy": "Ba 95%"}, {"frequency_cm-1": 91, "symmetry": "Bu (⊥ b)", "relative_intensity": 0, "raman_active": false, "kinetic_energy": "Ba 62%, Sr 32%"}, {"frequency_cm-1": 92, "symmetry": "Au (∥ b)", "relative_intensity": 1, "raman_active": false, "kinetic_energy": "Ba 52%, Sr 42%"}, {"frequency_cm-1": 94, "symmetry": "Ag", "relative_intensity": null, "raman_active": true, "kinetic_energy": "Ba 79%"}, {"frequency_cm-1": 95, "symmetry": "Bg", "relative_intensity": null, "raman_active": true, "kinetic_energy": "Ba 78%, Sr 16%"}, {"frequency_cm-1": 99, "symmetry": "Bu (⊥ b)", "relative_intensity": 0, "raman_active": false, "kinetic_energy": "Ba 70%, Sr 16%"}, {"frequency_cm-1": 102, "symmetry": "Au (∥ b)", "relative_intensity": 0, "raman_active": false, "kinetic_energy": "Ba 81%"}, {"frequency_cm-1": 114, "symmetry": "Bg", "relative_intensity": null, "raman_active": true, "kinetic_energy": "Sr 91%"}, {"frequency_cm-1": 132, "symmetry": "Bg", "relative_intensity": null, "raman_active": true, "kinetic_energy": "Sr 80%, Ba 16%"}, {"frequency_cm-1": 132, "symmetry": "Ag", "relative_intensity": null, "raman_active": true, "kinetic_energy": "Sr 82%, Ba 16%"}, {"frequency_cm-1": 133, "symmetry": "Bu (⊥ b)", "relative_intensity": 0, "raman_active": false, "kinetic_energy": "Sr 55%, Ca 30%"}, {"frequency_cm-1": 156, "symmetry": "Bu (⊥ b)", "relative_intensity": 42, "raman_active": false, "kinetic_energy": "S 35%, Ca 29%, Sr 24%"}, {"frequency_cm-1": 156, "symmetry": "Au (∥ b)", "relative_intensity": 33, "raman_active": false, "kinetic_energy": "Ca 37%, Sr 28%, S 27%"}, {"frequency_cm-1": 157, "symmetry": "Bu (⊥ b)", "relative_intensity": 88, "raman_active": false, "kinetic_energy": "S 62%, Ba 29%"}, {"frequency_cm-1": 162, "symmetry": "Bg", "relative_intensity": null, "raman_active": true, "kinetic_energy": "S 95%", "motion": "stretches Ca–S"}, {"frequency_cm-1": 167, "symmetry": "Ag", "relative_intensity": null, "raman_active": true, "kinetic_energy": "S 98%", "motion": "stretches Ca–S"}, {"frequency_cm-1": 173, "symmetry": "Bu (⊥ b)", "relative_intensity": 92, "raman_active": false, "kinetic_energy": "Ca 49%, S 48%", "motion": "stretches Ca–S"}, {"frequency_cm-1": 175, "symmetry": "Au (∥ b)", "relative_intensity": 100, "raman_active": false, "kinetic_energy": "S 52%, Ca 46%", "motion": "stretches Ca–S"}, {"frequency_cm-1": 187, "symmetry": "Bu (⊥ b)", "relative_intensity": 6, "raman_active": false, "kinetic_energy": "S 49%, Ca 39%", "motion": "stretches Ca–S"}, {"frequency_cm-1": 191, "symmetry": "Bg", "relative_intensity": null, "raman_active": true, "kinetic_energy": "S 98%", "motion": "stretches Sr–S"}, {"frequency_cm-1": 191, "symmetry": "Bu (⊥ b)", "relative_intensity": 4, "raman_active": false, "kinetic_energy": "S 84%", "motion": "stretches Sr–S"}, {"frequency_cm-1": 192, "symmetry": "Ag", "relative_intensity": null, "raman_active": true, "kinetic_energy": "S 98%", "motion": "stretches Sr–S"}, {"frequency_cm-1": 196, "symmetry": "Au (∥ b)", "relative_intensity": 27, "raman_active": false, "kinetic_energy": "S 91%", "motion": "stretches Sr–S"}, {"frequency_cm-1": 200, "symmetry": "Bg", "relative_intensity": null, "raman_active": true, "kinetic_energy": "S 91%", "motion": "stretches Sr–S"}, {"frequency_cm-1": 201, "symmetry": "Bu (⊥ b)", "relative_intensity": 67, "raman_active": false, "kinetic_energy": "S 67%, Sr 17%, Ca 16%", "motion": "stretches Sr–S"}, {"frequency_cm-1": 202, "symmetry": "Bu (⊥ b)", "relative_intensity": 43, "raman_active": false, "kinetic_energy": "S 88%", "motion": "stretches Sr–S"}, {"frequency_cm-1": 209, "symmetry": "Bg", "relative_intensity": null, "raman_active": true, "kinetic_energy": "S 92%", "motion": "stretches Sr–S"}, {"frequency_cm-1": 211, "symmetry": "Ag", "relative_intensity": null, "raman_active": true, "kinetic_energy": "S 99%"}, {"frequency_cm-1": 220, "symmetry": "Au (∥ b)", "relative_intensity": 9, "raman_active": false, "kinetic_energy": "S 99%", "motion": "stretches Sr–S"}, {"frequency_cm-1": 222, "symmetry": "Au (∥ b)", "relative_intensity": 0, "raman_active": false, "kinetic_energy": "S 99%", "motion": "stretches Sr–S"}, {"frequency_cm-1": 225, "symmetry": "Ag", "relative_intensity": null, "raman_active": true, "kinetic_energy": "S 98%", "motion": "stretches Sr–S"}, {"frequency_cm-1": 247, "symmetry": "Ag", "relative_intensity": null, "raman_active": true, "kinetic_energy": "S 100%", "motion": "stretches Sr–S"}]}, "structure": {"cell": {"a": 7.521, "b": 13.022, "c": 7.551, "beta": 109.41}, "sites": [["Ba", "2a", 0, 0, 0], ["Ba", "4g", 0, 0.3325, 0], ["Sr", "4h", 0, 0.1666, 0.5], ["Ca", "2d", 0, 0.5, 0.5], ["S", "4i", 0.2517, 0, 0.7317], ["S", "8j", 0.2397, 0.3373, 0.731]], "relaxed_in": "r²SCAN+rVV10", "starting_structure": "a calculated one from the Alexandria database"}, "ground_state": {"method": "r²SCAN+rVV10", "program": "dft", "energy_above_hull_meV_per_atom": 30, "magnetic_order": "none"}, "notes_on_the_results": {"notes": ["The second strongest line, at 173 cm⁻¹, is 92% as strong as the strongest, so a small error could make them change places.", "The Born charges, as means over directions and each element's atoms, are 2.58 for Ba, 2.38 for Sr, 2.35 for Ca and −2.47 for S."]}, "run_times": {"this_property": ["r²SCAN+rVV10 finite-difference Γ-point phonons with their ground state (12 atoms, 36 k-points): 78 s on 16 vCPUs (Intel Xeon).", "r²SCAN DFPT permittivity and Born charges with their ground state (12 atoms, 36 k-points, further k-points of its own for the field's response): 27 s on 16 vCPUs (Intel Xeon).", "Together these used 28 vCPU-minutes."]}}